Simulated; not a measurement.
{"series": "CH3CH2CH2N(CH3)CH3*, on the clean faces of conductors", "what_changes": "the face", "about": "These values are gathered from the members' own records, and the series may have further members that aren't given here. A pair of members is compared in the methods that have both. The methods disagree on it if two put it in opposite orders, each by more than any stated margin, and it's otherwise too close to tell if one is within that margin. Signs are counted likewise. A percentage is null where the mean size is within the margin. Agreement between methods doesn't show that they're right.", "quantities": [{"quantity": "the energy of CH3CH2CH2N(CH3)CH3(g) → CH3CH2CH2N(CH3)CH3*, in eV", "methods_and_checks": ["Plane-wave PAW DFT. rev-vdW-DF2 made the structures and vibrations, from starts that learned potentials proposed, and r²SCAN+rVV10, optB88-vdW and RPBE are single points on those structures. optB88-vdW is close kin to rev-vdW-DF2, so their agreement shows little, and RPBE has no dispersion, so it binds large fragments too weakly. A star marks what is adsorbed. Each fragment is alone in its cell on a clean face, where a film that grows is crowded and rough. Energies are electronic, with no zero-point energy unless they say so. Against 9 binding energies of H, O and small molecules on Ru, Rh and Ir, derived from measurements, the mean absolute error was 0.33 eV (29% of the mean size) in rev-vdW-DF2, 0.49 (43%) in r²SCAN+rVV10, 0.33 (29%) in optB88-vdW and 0.29 (25%) in RPBE. In rev-vdW-DF2, all of them were too strong. RPBE's error is mostly that of NH₃ and two alkanes, which it binds too weakly or not at all. In rev-vdW-DF2, 7 differences between them of over 0.2 eV (0.61 on average) were 25% off, and 100% had the right sign. So rev-vdW-DF2 missed our pass mark (0.2 eV and 25%, with differences under 50% off and 85% right in sign). Trends between faces are barely tested. No measured case had a halogen, a precursor or a large ligand, or was on Mo or a compound."], "members": [{"member": "NiSi(010)", "rev-vdW-DF2": -1.28, "r²SCAN+rVV10": -1.52, "optB88-vdW": -1.35, "RPBE": 0.06}, {"member": "NiSi(111)", "rev-vdW-DF2": -1.45, "r²SCAN+rVV10": -1.65, "optB88-vdW": -1.52, "RPBE": -0.21}, {"member": "Ni₂Al₃(10-11)", "rev-vdW-DF2": -1.14, "r²SCAN+rVV10": -1.23, "optB88-vdW": -1.21, "RPBE": -0.18}, {"member": "θ-CuAl₂(001)", "rev-vdW-DF2": -1.05, "r²SCAN+rVV10": -1.12, "optB88-vdW": -1.14, "RPBE": -0.07}, {"member": "θ-CuAl₂(101)", "rev-vdW-DF2": -1.18, "r²SCAN+rVV10": -1.38, "optB88-vdW": -1.26, "RPBE": -0.11}], "agreement": {"margin": 0.05, "all methods but RPBE": {"on_each_member's_sign": {"agree": 5, "disagree": 0}, "on_each_pair's_order": {"agree": 9, "disagree": 0, "too_close_to_tell": 1}}, "all methods": {"on_each_member's_sign": {"agree": 4, "disagree": 1}, "on_each_pair's_order": {"agree": 4, "disagree": 4, "too_close_to_tell": 2}}, "r²SCAN+rVV10 against rev-vdW-DF2": {"on_each_member's_sign": {"agree": 5, "disagree": 0}, "on_each_pair's_order": {"agree": 9, "disagree": 0, "too_close_to_tell": 1}, "mean_difference": -0.16, "mean_absolute_difference_as_percent_of_the_mean_size": 13.1, "mean_absolute_difference_in_changes_between_members_as_percent_of_their_mean_size": 47.9}, "optB88-vdW against rev-vdW-DF2": {"on_each_member's_sign": {"agree": 5, "disagree": 0}, "on_each_pair's_order": {"agree": 9, "disagree": 0, "too_close_to_tell": 1}, "mean_difference": -0.076, "mean_absolute_difference_as_percent_of_the_mean_size": 6.2, "mean_absolute_difference_in_changes_between_members_as_percent_of_their_mean_size": 5.3}, "RPBE against rev-vdW-DF2": {"on_each_member's_sign": {"agree": 4, "disagree": 1}, "on_each_pair's_order": {"agree": 4, "disagree": 3, "too_close_to_tell": 3}, "mean_difference": 1.12, "mean_absolute_difference_as_percent_of_the_mean_size": 91.6, "mean_absolute_difference_in_changes_between_members_as_percent_of_their_mean_size": 108.5}}}]}